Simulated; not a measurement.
{"material": "amorphous SiO₂/largely crystalline HfO₂ with an oxide layer of 50% La and 50% Pr", "family": "dipole layers between amorphous silica and largely crystalline hafnia", "design": {"dopant": "Pr", "codopant": "La", "share": 50}, "added_cations_1e14_per_cm2": {"La": 3.63, "Pr": 3.63}, "method": "Learned potentials made this structure. NEP89 quenched the two films, and PET-MAD relaxed them, and then, with every mass set to 25 u, melted the middle of the stack at 5000 K, held it at 3200 K for 4.5 ps, cooled it to 1400 K in 9 ps and then to 100 K, and relaxed it. r²SCAN in our DFT code at 500 eV (PAW, Γ point, dipole correction) then relaxed it for up to 12 steps, towards 0.12 eV/Å. Atoms tagged 0 stayed where the potentials put them, and those tagged 2 moved as one body. The undoped stacks' and crystalline oxides' values were calculated beforehand in our DFT code, with the same PAW files. A threshold shift is the vacuum step of a blank, which is the same stack with a layer of HfO₂, less this stack's. The learned potential is poor for open 4f shells, so it melted La in place of Pr, and only the DFT relaxation tells the two apart. There Pr is trivalent, with its 4f electrons held in the core, so their levels are left out of the gap.", "check_against_measurements": "This method missed its check: for six elements, differences between mean shifts were 0.32 V off, where 0.25 was allowed and predicting no change gives 0.44. That supports a large change's direction, and not its size. The other quantities are unchecked. No measured shift was compared for Pr.", "limits": "There is no silicon channel, gate metal or fixed charge, and the layer was put at the interface by hand. The potentials have no explicit long-range electrostatics. PET-MAD's energies favour large dipoles more than r²SCAN's do, so it probably exaggerates differences between layers. The slab's free faces can set its gap. The melt's height is fixed by an assumed volume for each oxide, which the added thickness mostly repeats.", "note": "This is one small glass. Its step scatters from glass to glass by 0.6 to 1.2 V, depending on the layer, so only the mean of many is a prediction. A state's shares are as our DFT code divides it among the atoms, and another division would give other shares.", "caution": "Some of these results are doubtful; see the notes after them.", "zero_of_the_shifts": "The blank only adds HfO₂ to HfO₂, which should shift nothing, yet its vacuum step lies 0.26 ± 0.05 V from that of the stack with no layer, for an unknown cause. So the zero of these shifts is unsure by about that much, and those from the blank were mostly more negative than the measured ones.", "threshold_shift_of_all_cells_V": {"mean": -0.665, "standard_error": 0.074, "cells": 126, "mean_from_the_stack_with_no_layer": -0.4}, "r2SCAN": {"vacuum_step_hafnia_less_silica_eV": -0.114, "slab_gap_eV": 3.607, "highest_filled_state_shares": {"O": 0.95, "Si": 0.0, "Hf": 0.05, "Pr": 0.0, "La": 0.0}, "lowest_empty_state_shares": {"O": 0.47, "Si": 0.02, "Hf": 0.07, "Pr": 0.07, "La": 0.38}, "threshold_shift_V": -1.224, "largest_force_left_eV_per_angstrom": 0.054, "dopants": {"La": {"effective_coordination_number": 4.69, "oxygen_bond_angstrom": 2.355, "share_of_its_oxygens_on_Si": 0.45, "share_of_its_oxygens_on_Hf": 0.55}, "Pr": {"effective_coordination_number": 6.08, "oxygen_bond_angstrom": 2.466, "share_of_its_oxygens_on_Si": 0.65, "share_of_its_oxygens_on_Hf": 0.5}}, "Si_O_Si_bridges": 40, "oxygens_on_one_Si": 16, "O_O_bonds": 0}, "structure_from_the_learned_potentials": {"cell_angstrom": [10.5, 10.5, 30.0], "elements": "O Si O O O O Si O O O Si O O O Si O O Si O Si O Si O O O Si O Si Si O Si Si O O O O Si O O O O O Si O O O O O Si Si Si Si O O O O O O O O Si O O Si Si Si O O Si O Si O Hf O O O Hf Hf Hf O O O Hf Hf O O O Hf Hf O O Hf O O O O Hf O O Hf Hf Hf O O O O O O Hf O Hf O O O O O Hf O Hf Hf O Hf O Hf O O O O O O Hf O Hf O O O O O Hf Hf O O O O O O O O Pr O Pr O La Pr O O O Pr La La O La O O", "tags": "10101111011001011011101010001011110111000010000100101010010000010110110022222221112212211212111112211222112221112121212121212121221122121211121111111111111111111111", "positions_angstrom": [[4.764, 1.933, 13.353], [9.276, 6.598, 9.02], [8.516, 2.107, 11.231], [2.996, 5.014, 5.303], [6.266, 0.86, 11.372], [8.54, 5.334, 13.039], [5.617, 10.353, 15.371], [0.445, 1.445, 10.515], [1.563, 6.036, 7.034], [0.521, 5.498, 11.896], [9.99, 1.821, 11.798], [9.256, 2.443, 7.588], [2.486, 1.594, 9.028], [8.616, 6.646, 15.362], [8.118, 1.306, 7.477], [8.444, 10.082, 10.579], [3.996, 6.001, 12.526], [5.619, 5.34, 8.574], [2.082, 3.477, 10.993], [1.456, 2.537, 9.825], [4.162, 0.35, 15.901], [3.418, 9.474, 7.557], [1.673, 5.862, 20.668], [8.483, 7.932, 8.502], [5.715, 10.035, 13.715], [4.455, 5.193, 6.006], [5.246, 6.572, 5.644], [1.819, 4.564, 6.371], [3.528, 9.198, 10.68], [4.248, 5.209, 7.664], [10.346, 0.328, 14.379], [1.298, 4.119, 12.274], [10.102, 1.701, 15.163], [2.738, 8.746, 16.774], [0.328, 7.123, 8.967], [8.942, 6.38, 10.577], [8.686, 5.114, 14.674], [4.183, 5.186, 15.159], [0.644, 3.569, 8.875], [4.739, 2.2, 7.72], [10.146, 8.079, 6.592], [4.772, 8.794, 6.981], [9.553, 6.159, 12.093], [6.522, 4.073, 8.055], [7.016, 1.912, 6.443], [3.622, 9.763, 9.16], [6.17, 6.789, 8.102], [3.985, 10.327, 11.755], [5.922, 2.996, 6.964], [5.887, 7.631, 6.729], [7.598, 0.931, 10.479], [8.675, 8.676, 7.076], [0.113, 3.054, 12.6], [8.685, 10.321, 7.125], [10.176, 0.488, 12.734], [0.257, 4.085, 6.268], [2.465, 3.141, 6.892], [6.376, 7.035, 12.257], [2.119, 8.528, 7.41], [7.323, 1.287, 8.891], [10.026, 3.853, 7.721], [3.101, 0.407, 6.824], [5.366, 3.873, 5.704], [5.085, 6.57, 11.428], [0.922, 7.451, 7.473], [5.151, 0.629, 12.532], [4.445, 7.866, 10.702], [9.201, 5.213, 8.121], [3.219, 5.671, 13.926], [5.382, 5.471, 10.187], [3.167, 1.871, 7.572], [7.318, 8.254, 6.238], [9.731, 2.316, 23.167], [8.376, 9.32, 24.628], [3.125, 5.815, 24.638], [8.376, 5.815, 24.629], [9.744, 5.814, 23.16], [7.074, 4.063, 24.267], [9.744, 9.317, 23.159], [7.032, 5.943, 20.085], [1.425, 7.464, 18.815], [4.215, 7.364, 18.89], [1.829, 7.565, 24.268], [7.081, 7.566, 24.259], [4.279, 2.298, 21.038], [8.317, 0.58, 22.677], [5.926, 2.318, 24.696], [2.17, 0.106, 16.658], [8.183, 7.598, 20.596], [3.068, 4.058, 22.686], [1.091, 3.927, 19.289], [1.821, 0.568, 24.275], [9.42, 0.442, 19.159], [4.258, 9.33, 20.961], [6.911, 2.612, 20.492], [0.168, 9.592, 17.151], [0.637, 3.432, 16.259], [0.674, 2.316, 24.697], [5.596, 4.063, 22.883], [5.301, 2.449, 19.2], [2.806, 4.088, 20.592], [4.492, 5.816, 23.165], [0.348, 4.063, 22.884], [5.936, 5.821, 24.687], [8.928, 4.574, 18.798], [9.409, 2.374, 20.945], [3.08, 7.568, 22.683], [5.595, 0.57, 22.883], [4.479, 2.317, 23.174], [10.064, 2.492, 17.583], [2.941, 0.486, 20.547], [4.108, 5.771, 21.127], [5.937, 9.314, 24.689], [2.284, 2.319, 16.231], [5.606, 7.567, 22.871], [1.28, 10.179, 14.795], [7.074, 0.568, 24.266], [6.568, 1.139, 15.645], [4.491, 9.317, 23.167], [0.277, 9.19, 19.22], [3.117, 2.319, 24.656], [3.008, 7.458, 20.544], [8.318, 4.057, 22.678], [8.069, 4.282, 20.604], [0.684, 5.819, 24.691], [0.932, 5.369, 17.143], [3.125, 9.319, 24.639], [4.128, 0.782, 18.871], [0.348, 0.57, 22.884], [3.066, 0.579, 22.688], [0.24, 5.785, 19.191], [6.109, 3.492, 17.618], [1.823, 4.063, 24.274], [8.368, 2.318, 24.646], [1.542, 0.524, 18.755], [0.358, 7.566, 22.874], [1.765, 9.27, 20.607], [8.331, 7.568, 22.674], [7.935, 0.65, 20.47], [0.306, 2.102, 19.48], [9.553, 9.204, 21.01], [0.684, 9.313, 24.69], [6.814, 0.831, 18.731], [7.05, 9.236, 20.303], [9.202, 9.718, 14.779], [7.49, 4.319, 15.381], [9.69, 7.652, 12.731], [2.258, 6.792, 14.598], [7.424, 8.157, 13.846], [6.246, 9.019, 16.069], [0.369, 7.89, 15.523], [3.889, 3.909, 18.949], [10.396, 9.067, 10.915], [8.552, 0.793, 16.876], [10.162, 4.539, 14.906], [1.768, 2.136, 20.862], [2.29, 4.342, 13.52], [4.79, 2.847, 15.443], [7.239, 5.358, 17.472], [5.375, 9.343, 18.626], [2.012, 8.852, 11.031], [3.076, 6.463, 17.112], [9.507, 5.817, 21.041], [9.329, 7.523, 18.919]]}, "structure_after_r2SCAN": {"cell_angstrom": [10.5, 10.5, 30.0], "elements": "O Si O O O O Si O O O Si O O O Si O O Si O Si O Si O O O Si O Si Si O Si Si O O O O Si O O O O O Si O O O O O Si Si Si Si O O O O O O O O Si O O Si Si Si O O Si O Si O Hf O O O Hf Hf Hf O O O Hf Hf O O O Hf Hf O O Hf O O O O Hf O O Hf Hf Hf O O O O O O Hf O Hf O O O O O Hf O Hf Hf O Hf O Hf O O O O O O Hf O Hf O O O O O Hf Hf O O O O O O O O Pr O Pr O La Pr O O O Pr La La O La O O", "tags": "10101111011001011011101010001011110111000010000100101010010000010110110022222221112212211212111112211222112221112121212121212121221122121211121111111111111111111111", "positions_angstrom": [[4.675, 1.791, 13.278], [9.276, 6.598, 9.02], [8.384, 1.99, 11.248], [2.996, 5.014, 5.303], [6.078, 0.784, 11.222], [8.454, 5.203, 12.898], [5.604, 10.187, 15.22], [0.31, 1.408, 10.378], [1.563, 6.036, 7.034], [0.476, 5.363, 11.833], [9.889, 1.715, 11.703], [9.256, 2.443, 7.588], [2.486, 1.594, 9.028], [8.512, 6.457, 15.258], [8.118, 1.306, 7.477], [8.286, 9.97, 10.573], [3.885, 5.773, 12.393], [5.619, 5.34, 8.574], [2.049, 3.352, 10.998], [1.405, 2.482, 9.802], [4.129, 0.12, 15.722], [3.418, 9.474, 7.557], [1.755, 5.53, 20.402], [8.483, 7.932, 8.502], [5.723, 9.902, 13.566], [4.455, 5.193, 6.006], [5.246, 6.572, 5.644], [1.819, 4.564, 6.371], [3.427, 9.103, 10.633], [4.248, 5.209, 7.664], [10.281, 0.138, 14.203], [1.215, 3.973, 12.244], [10.057, 1.517, 14.965], [2.653, 8.497, 16.504], [0.328, 7.123, 8.967], [8.941, 6.413, 10.572], [8.542, 4.936, 14.533], [4.145, 4.963, 15.019], [0.644, 3.569, 8.875], [4.739, 2.2, 7.72], [10.146, 8.079, 6.592], [4.772, 8.794, 6.981], [9.532, 6.05, 12.07], [6.522, 4.073, 8.055], [7.016, 1.912, 6.443], [3.622, 9.763, 9.16], [6.17, 6.789, 8.102], [3.852, 10.169, 11.768], [5.922, 2.996, 6.964], [5.887, 7.631, 6.729], [7.48, 0.841, 10.462], [8.675, 8.676, 7.076], [0.013, 2.928, 12.522], [8.685, 10.321, 7.125], [10.133, 0.348, 12.57], [0.257, 4.085, 6.268], [2.465, 3.141, 6.892], [6.244, 6.949, 12.228], [2.119, 8.528, 7.41], [7.323, 1.287, 8.891], [10.026, 3.853, 7.721], [3.101, 0.407, 6.824], [5.366, 3.873, 5.704], [4.982, 6.47, 11.39], [0.922, 7.451, 7.473], [5.055, 0.5, 12.451], [4.288, 7.734, 10.648], [9.201, 5.213, 8.121], [3.164, 5.454, 13.812], [5.36, 5.402, 10.162], [3.167, 1.871, 7.572], [7.318, 8.254, 6.238], [9.824, 1.954, 22.92], [8.469, 8.958, 24.381], [3.219, 5.454, 24.391], [8.469, 5.453, 24.382], [9.837, 5.452, 22.914], [7.168, 3.701, 24.02], [9.837, 8.955, 22.912], [7.101, 5.591, 19.89], [1.476, 7.149, 18.581], [4.296, 7.036, 18.627], [1.922, 7.203, 24.021], [7.174, 7.204, 24.012], [4.362, 1.938, 20.808], [8.411, 0.218, 22.43], [6.019, 1.956, 24.449], [2.142, -0.139, 16.425], [8.263, 7.245, 20.369], [3.161, 3.696, 22.44], [1.133, 3.588, 19.082], [1.914, 0.206, 24.028], [9.473, 0.107, 18.957], [4.337, 8.975, 20.71], [6.988, 2.273, 20.274], [0.095, 9.334, 16.929], [0.603, 3.171, 16.037], [0.767, 1.954, 24.45], [5.69, 3.701, 22.636], [5.368, 2.082, 18.998], [2.862, 3.741, 20.348], [4.585, 5.454, 22.918], [0.441, 3.701, 22.638], [6.029, 5.459, 24.44], [8.979, 4.246, 18.558], [9.484, 2.031, 20.714], [3.173, 7.206, 22.436], [5.689, 0.208, 22.636], [4.572, 1.955, 22.927], [10.102, 2.182, 17.384], [3.008, 0.134, 20.313], [4.189, 5.419, 20.864], [6.03, 8.952, 24.442], [2.267, 2.078, 16.004], [5.7, 7.205, 22.624], [1.199, 9.945, 14.568], [7.168, 0.207, 24.019], [6.546, 0.952, 15.545], [4.584, 8.956, 22.92], [0.326, 8.852, 18.988], [3.21, 1.957, 24.409], [3.094, 7.108, 20.301], [8.412, 3.695, 22.432], [8.158, 3.928, 20.375], [0.778, 5.457, 24.445], [0.956, 5.065, 16.932], [3.218, 8.957, 24.392], [4.188, 0.435, 18.639], [0.441, 0.208, 22.637], [3.16, 0.218, 22.441], [0.294, 5.453, 18.949], [6.149, 3.164, 17.441], [1.916, 3.701, 24.027], [8.461, 1.956, 24.4], [1.593, 0.187, 18.507], [0.451, 7.204, 22.627], [1.837, 8.939, 20.361], [8.424, 7.206, 22.427], [8.004, 0.317, 20.262], [0.377, 1.759, 19.254], [9.651, 8.827, 20.77], [0.777, 8.951, 24.443], [6.878, 0.498, 18.523], [7.145, 8.892, 20.074], [9.103, 9.576, 14.609], [7.291, 4.17, 15.153], [9.713, 7.501, 12.79], [2.227, 6.606, 14.438], [7.366, 8.024, 13.813], [6.231, 8.824, 15.878], [0.299, 7.669, 15.284], [3.907, 3.497, 18.699], [10.265, 8.972, 10.903], [8.576, 0.516, 16.717], [9.998, 4.335, 14.803], [1.837, 1.776, 20.632], [2.176, 4.142, 13.514], [4.734, 2.639, 15.384], [7.214, 5.083, 17.343], [5.455, 9.023, 18.434], [1.881, 8.794, 10.854], [3.054, 6.252, 16.871], [9.589, 5.468, 20.799], [9.378, 7.181, 18.674]]}, "notes_on_the_results": {"known_limit": "Where our DFT code holds a lanthanide's 4f shell in the core, it uses pslibrary's PAW files with an added f projector. That projector was set by agreement with VASP, so a repeat in VASP isn't wholly independent. "}, "run_times": ["melt and quench of 2 cells with the learned potential PET-MAD, 64 runs (164 atoms): 2,612 to 6,873 s each on 4 vCPUs (AMD EPYC, Intel Xeon).", "r²SCAN relaxation in our DFT code, 126 runs (164 atoms): 172 to 1,145 s each on 16 vCPUs (AMD EPYC, Intel Xeon).", "HSE06 single point in our DFT code, 4 runs (164 atoms): 485 to 807 s each on 16 vCPUs (AMD EPYC, Intel Xeon)."]}